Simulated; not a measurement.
{"formula": "Li3(TeO3)(OH)", "space_group": "P2_1/m", "property": "infrared spectrum", "method": {"name": "r²SCAN+rVV10, from the harmonic vibrations at Γ and the Born charges, with the response to a field in r²SCAN", "program": "dft", "known_error": "In our tests of r²SCAN on 200 measured infrared and Raman lines of 41 crystals, half of the frequencies were within 1.6% and nine in ten within 7%, soft ones worst, but no intensity was compared with a measurement."}, "notes": ["By symmetry, the optical modes are 16Ag + 11Bg, seen in Raman spectra alone; and 10Au + 14Bu, seen in infrared spectra alone.", "Only a few kinds of bond are examined in naming a mode's motion, so it may also stretch others.", "The lines are at their harmonic, transverse frequencies. Stability away from Γ wasn't calculated. Intensities are areas, averaged over directions and for a mole of the formula as it's written. A relative one has the largest as 100, and is null where symmetry forbids the line. Brackets give the direction of the field that is absorbed. Only the main shares of the kinetic energy are given.", "Harmonic stretches of bonds to H lie several per cent above the real ones.", "The values leave out spin–orbit coupling.", "The remaining notes are on the crystal's structure and ground state.", "The gap in r²SCAN+rVV10 is typically 20 to 30% too narrow, by our tests."], "values": {"infrared_active_lines": 24, "strongest_line_cm-1": 462, "its_intensity_km_per_mol": 722, "total_intensity_km_per_mol": 4040, "highest_polar_longitudinal_frequency_cm-1": 3783, "lines": [{"frequency_cm-1": 94, "symmetry": "Ag", "relative_intensity": null, "raman_active": true, "kinetic_energy": "Te 73%, O 23%", "motion": "shifts TeO₃ groups"}, {"frequency_cm-1": 102, "symmetry": "Bg", "relative_intensity": null, "raman_active": true, "kinetic_energy": "Te 81%, O 16%", "motion": "shifts TeO₃ groups"}, {"frequency_cm-1": 129, "symmetry": "Au (∥ b)", "relative_intensity": 3, "raman_active": false, "kinetic_energy": "O 62%, Te 21%"}, {"frequency_cm-1": 132, "symmetry": "Ag", "relative_intensity": null, "raman_active": true, "kinetic_energy": "Te 73%, O 23%", "motion": "shifts TeO₃ groups"}, {"frequency_cm-1": 137, "symmetry": "Bg", "relative_intensity": null, "raman_active": true, "kinetic_energy": "O 81%, Li 18%"}, {"frequency_cm-1": 137, "symmetry": "Ag", "relative_intensity": null, "raman_active": true, "kinetic_energy": "O 67%, Te 22%", "motion": "turns TeO₃ groups"}, {"frequency_cm-1": 181, "symmetry": "Bu (⊥ b)", "relative_intensity": 5, "raman_active": false, "kinetic_energy": "O 69%, Te 19%", "motion": "shifts OH groups"}, {"frequency_cm-1": 192, "symmetry": "Bu (⊥ b)", "relative_intensity": 4, "raman_active": false, "kinetic_energy": "O 65%, Te 23%"}, {"frequency_cm-1": 200, "symmetry": "Ag", "relative_intensity": null, "raman_active": true, "kinetic_energy": "O 82%", "motion": "shifts OH groups"}, {"frequency_cm-1": 203, "symmetry": "Bg", "relative_intensity": null, "raman_active": true, "kinetic_energy": "O 80%, Li 15%"}, {"frequency_cm-1": 212, "symmetry": "Ag", "relative_intensity": null, "raman_active": true, "kinetic_energy": "O 78%, Li 19%", "motion": "shifts OH groups"}, {"frequency_cm-1": 225, "symmetry": "Au (∥ b)", "relative_intensity": 0, "raman_active": false, "kinetic_energy": "O 82%, Li 16%"}, {"frequency_cm-1": 255, "symmetry": "Bu (⊥ b)", "relative_intensity": 0, "raman_active": false, "kinetic_energy": "O 88%"}, {"frequency_cm-1": 267, "symmetry": "Bg", "relative_intensity": null, "raman_active": true, "kinetic_energy": "O 83%", "motion": "turns TeO₃ groups"}, {"frequency_cm-1": 274, "symmetry": "Au (∥ b)", "relative_intensity": 0, "raman_active": false, "kinetic_energy": "O 73%, Li 23%"}, {"frequency_cm-1": 336, "symmetry": "Bu (⊥ b)", "relative_intensity": 13, "raman_active": false, "kinetic_energy": "Li 51%, O 44%"}, {"frequency_cm-1": 345, "symmetry": "Ag", "relative_intensity": null, "raman_active": true, "kinetic_energy": "Li 74%, O 24%"}, {"frequency_cm-1": 347, "symmetry": "Au (∥ b)", "relative_intensity": 0, "raman_active": false, "kinetic_energy": "O 79%, Li 19%"}, {"frequency_cm-1": 351, "symmetry": "Bg", "relative_intensity": null, "raman_active": true, "kinetic_energy": "Li 79%, O 17%"}, {"frequency_cm-1": 357, "symmetry": "Bu (⊥ b)", "relative_intensity": 10, "raman_active": false, "kinetic_energy": "O 82%", "motion": "bends TeO₃ groups"}, {"frequency_cm-1": 357, "symmetry": "Bg", "relative_intensity": null, "raman_active": true, "kinetic_energy": "O 55%, Li 41%"}, {"frequency_cm-1": 375, "symmetry": "Bu (⊥ b)", "relative_intensity": 0, "raman_active": false, "kinetic_energy": "Li 51%, O 47%"}, {"frequency_cm-1": 382, "symmetry": "Ag", "relative_intensity": null, "raman_active": true, "kinetic_energy": "O 92%", "motion": "bends TeO₃ groups"}, {"frequency_cm-1": 391, "symmetry": "Au (∥ b)", "relative_intensity": 1, "raman_active": false, "kinetic_energy": "Li 77%, O 19%"}, {"frequency_cm-1": 397, "symmetry": "Ag", "relative_intensity": null, "raman_active": true, "kinetic_energy": "O 54%, Li 45%"}, {"frequency_cm-1": 426, "symmetry": "Ag", "relative_intensity": null, "raman_active": true, "kinetic_energy": "Li 68%, O 30%"}, {"frequency_cm-1": 440, "symmetry": "Bu (⊥ b)", "relative_intensity": 63, "raman_active": false, "kinetic_energy": "Li 87%"}, {"frequency_cm-1": 444, "symmetry": "Au (∥ b)", "relative_intensity": 73, "raman_active": false, "kinetic_energy": "Li 87%"}, {"frequency_cm-1": 462, "symmetry": "Bu (⊥ b)", "relative_intensity": 100, "raman_active": false, "kinetic_energy": "Li 72%, O 27%"}, {"frequency_cm-1": 463, "symmetry": "Au (∥ b)", "relative_intensity": 10, "raman_active": false, "kinetic_energy": "Li 64%, O 32%"}, {"frequency_cm-1": 468, "symmetry": "Bg", "relative_intensity": null, "raman_active": true, "kinetic_energy": "Li 50%, O 50%"}, {"frequency_cm-1": 474, "symmetry": "Bg", "relative_intensity": null, "raman_active": true, "kinetic_energy": "Li 91%"}, {"frequency_cm-1": 484, "symmetry": "Ag", "relative_intensity": null, "raman_active": true, "kinetic_energy": "Li 91%"}, {"frequency_cm-1": 489, "symmetry": "Au (∥ b)", "relative_intensity": 29, "raman_active": false, "kinetic_energy": "Li 44%, H 37%, O 19%"}, {"frequency_cm-1": 494, "symmetry": "Ag", "relative_intensity": null, "raman_active": true, "kinetic_energy": "Li 75%, O 23%"}, {"frequency_cm-1": 521, "symmetry": "Bg", "relative_intensity": null, "raman_active": true, "kinetic_energy": "Li 77%, O 20%"}, {"frequency_cm-1": 523, "symmetry": "Bu (⊥ b)", "relative_intensity": 16, "raman_active": false, "kinetic_energy": "Li 86%"}, {"frequency_cm-1": 535, "symmetry": "Au (∥ b)", "relative_intensity": 0, "raman_active": false, "kinetic_energy": "H 53%, Li 44%"}, {"frequency_cm-1": 552, "symmetry": "Bu (⊥ b)", "relative_intensity": 14, "raman_active": false, "kinetic_energy": "Li 87%"}, {"frequency_cm-1": 587, "symmetry": "Ag", "relative_intensity": null, "raman_active": true, "kinetic_energy": "Li 90%"}, {"frequency_cm-1": 643, "symmetry": "Bg", "relative_intensity": null, "raman_active": true, "kinetic_energy": "H 79%, Li 18%", "motion": "turns OH groups"}, {"frequency_cm-1": 674, "symmetry": "Ag", "relative_intensity": null, "raman_active": true, "kinetic_energy": "H 80%", "motion": "turns OH groups"}, {"frequency_cm-1": 683, "symmetry": "Bu (⊥ b)", "relative_intensity": 72, "raman_active": false, "kinetic_energy": "H 84%", "motion": "turns OH groups"}, {"frequency_cm-1": 701, "symmetry": "Au (∥ b)", "relative_intensity": 79, "raman_active": false, "kinetic_energy": "O 88%", "motion": "stretches Te–O antisymmetrically"}, {"frequency_cm-1": 706, "symmetry": "Ag", "relative_intensity": null, "raman_active": true, "kinetic_energy": "O 75%", "motion": "stretches Te–O antisymmetrically"}, {"frequency_cm-1": 733, "symmetry": "Bu (⊥ b)", "relative_intensity": 31, "raman_active": false, "kinetic_energy": "O 83%", "motion": "stretches Te–O antisymmetrically"}, {"frequency_cm-1": 743, "symmetry": "Bg", "relative_intensity": null, "raman_active": true, "kinetic_energy": "O 88%", "motion": "stretches Te–O antisymmetrically"}, {"frequency_cm-1": 771, "symmetry": "Bu (⊥ b)", "relative_intensity": 21, "raman_active": false, "kinetic_energy": "O 88%", "motion": "stretches Te–O"}, {"frequency_cm-1": 780, "symmetry": "Ag", "relative_intensity": null, "raman_active": true, "kinetic_energy": "O 93%", "motion": "stretches Te–O symmetrically"}, {"frequency_cm-1": 3778, "symmetry": "Ag", "relative_intensity": null, "raman_active": true, "kinetic_energy": "H 94%", "motion": "stretches O–H"}, {"frequency_cm-1": 3780, "symmetry": "Bu (⊥ b)", "relative_intensity": 16, "raman_active": false, "kinetic_energy": "H 94%", "motion": "stretches O–H"}]}, "structure": {"cell": {"a": 5.388, "b": 6.299, "c": 6.55, "beta": 113.53}, "sites": [["Li", "2e", 0.2195, 0.25, 0.1508], ["Li", "4f", 0.2468, 0.5165, 0.8433], ["H", "2e", 0.0411, 0.25, 0.458], ["Te", "2e", 0.6728, 0.25, 0.6744], ["O", "2e", 0.0505, 0.25, 0.8144], ["O", "2e", 0.9806, 0.25, 0.2984], ["O", "4f", 0.4032, 0.5257, 0.1735]], "relaxed_in": "r²SCAN+rVV10", "starting_structure": "a measured one from the Crystallography Open Database"}, "ground_state": {"method": "r²SCAN+rVV10", "program": "dft", "energy_above_hull_meV_per_atom": 0, "magnetic_order": "none"}, "notes_on_the_results": {"notes": ["The Born charges, as means over directions and each element's atoms, are 1.06 for Li, 0.37 for H, 2.60 for Te and −1.54 for O. A line's dipole needn't follow from the mean Born charges, since their principal values run from 1.97 to 3.03 for Te and from −2.37 to −1.15 for O."]}, "run_times": {"this_property": ["r²SCAN+rVV10 finite-difference Γ-point phonons with their ground state (18 atoms, 48 k-points): 67 s on 16 vCPUs (AMD EPYC).", "r²SCAN DFPT permittivity and Born charges with their ground state (18 atoms, 48 k-points, further k-points of its own for the field's response): 9 s on 16 vCPUs (AMD EPYC).", "Together these used 20 vCPU-minutes."]}}